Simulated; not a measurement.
{"formula": "Au4GaSn2Sb", "space_group": "P2/m", "property": "orbital make-up of the electronic states", "method": {"name": "r²SCAN, with Löwdin's projections of the states", "program": "our DFT code", "known_error": "In our tests on 61 crystals, our DFT code and VASP agreed within 0.05 eV on a centre and 1 point on a share nine times in ten, but another choice of orbitals often changes a share by 10 to 60% of itself, and typically moves a centre by 0.1 eV, or by 0.3 for an early metal's d and 0.7 for a metal's p."}, "notes": ["Our DFT code projects the states on free atoms' orbitals, made orthogonal by Löwdin's method, and our own script averages over energy, so counts and shares are approximate.", "A shell's centre is the mean energy of the middle 80% of its filled states, over all its element's atoms, and its marks are the means around their 10% and 90% points. Its count includes its share of the bonds, so a formally empty shell has one too.", "Energies are from the Fermi level, and states are counted down to −12 eV, or −17 for Ga 4s, Ga 4p, Sn 5s, Sn 5p, Sb 5s and Sb 5p. A shell may have gaps between its marks, so its centre is a mean and needn't be a level. Weight in a distant band can pull a mark far out, and the centre too.", "Densities of states are of both spins, and are converged to about 5%, except beside narrow peaks and in dips. Those at the Fermi level are averaged over about 0.1 eV, so beside a steep edge they take in its tail.", "The rest of the states lies in shells that aren't named, such as most elements' outer s, or in no orbital, as between the atoms. Most metals' empty p shells aren't projected on, so their neighbours' counts and shares take in part of that weight.", "These states are calculated without spin–orbit coupling, which would split Au 5d, Sb 5p and Sn 5p."], "structure": {"cell": {"a": 6.731, "b": 4.148, "c": 6.843, "beta": 112.36}, "sites": [["Au", "2m", 0.241, 0, 0.7559], ["Au", "2n", 0.2303, 0.5, 0.232], ["Ga", "1a", 0, 0, 0], ["Sn", "1f", 0, 0.5, 0.5], ["Sn", "1g", 0.5, 0, 0.5], ["Sb", "1e", 0.5, 0.5, 0]], "relaxed_in": "r²SCAN", "starting_structure": "a calculated one from the Alexandria database"}, "values": {"filled_shells": {"Au 5d": {"electrons_per_atom": 9.6, "centre_eV": -4.89, "lower_mark_eV": -6.0, "upper_mark_eV": -3.7}, "Ga 4s": {"electrons_per_atom": 1.6, "centre_eV": -5.86, "lower_mark_eV": -8.4, "upper_mark_eV": -1.2}, "Ga 4p": {"electrons_per_atom": 2.0, "centre_eV": -3.77, "lower_mark_eV": -7.6, "upper_mark_eV": -0.5}, "Sn 5s": {"electrons_per_atom": 1.7, "centre_eV": -7.01, "lower_mark_eV": -9.4, "upper_mark_eV": -1.7}, "Sn 5p": {"electrons_per_atom": 2.5, "centre_eV": -3.52, "lower_mark_eV": -6.9, "upper_mark_eV": -0.5}, "Sb 5s": {"electrons_per_atom": 1.8, "centre_eV": -9.33, "lower_mark_eV": -11.2, "upper_mark_eV": -2.5}, "Sb 5p": {"electrons_per_atom": 3.3, "centre_eV": -3.59, "lower_mark_eV": -6.7, "upper_mark_eV": -0.5}}, "states_at_the_fermi_level_per_eV_per_atom": 0.44, "mean_states_per_eV_per_atom_in_ranges_from_the_fermi_level": {"−1.5 to 0 eV": 0.39, "−0.3 to 0 eV": 0.41, "0 to 0.3 eV": 0.47, "0 to 1.5 eV": 0.41}, "shares_at_the_fermi_level_percent": {"Sn 5p": 32, "Sb 5p": 19, "Ga 4p": 15, "Au 5d": 11, "Sn 5s": 5, "Ga 4s": 3, "Sb 5s": 2, "the rest": 13}, "states_at_the_fermi_level_per_eV_per_atom_of_its_element": {"Au 5d": 0.1, "Ga 4s": 0.096, "Ga 4p": 0.55, "Sn 5s": 0.089, "Sn 5p": 0.56, "Sb 5s": 0.055, "Sb 5p": 0.69}}, "ground_state": {"method": "r²SCAN", "program": "our DFT code", "energy_above_hull_meV_per_atom": 66, "magnetic_order": "none"}, "notes_on_the_results": {"notes": ["Within 1.5 eV of the Fermi level the density of states, per eV and atom and averaged over about 0.1 eV, is highest (0.48) at +0.20 eV. Within 1.5 eV of the Fermi level it is lowest (0.34) at −1.40 eV."]}, "run_times": {"this_property": ["Our DFT code, r²SCAN single point with density of states (8 atoms, 324 k-points, 1,936-point k-mesh for the density of states): 30 s on 16 vCPUs (AMD EPYC)."]}}